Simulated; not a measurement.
{"formula": "Rb2KScH6", "space_group": "Fm-3m", "property": "refractive index and optical absorption", "method": {"name": "r²SCAN by independent particles, moved to HSE06's gap, without excitons, local fields, phonons or spin–orbit coupling", "program": "dft", "known_error": "In our tests on 54 crystals with direct gaps over 1.2 eV, it missed the refractive index measured below the gap by 3% on average, while Abbe numbers were about a quarter too high, and absorption near the edge was often only half the measured."}, "notes": ["The remaining notes are on the crystal's structure and ground state.", "The gap in r²SCAN is typically 20 to 30% too narrow, by our tests."], "structure": {"cell": {"a": 9.121}, "sites": [["Rb", "8c", 0.25, 0.25, 0.25], ["K", "4a", 0, 0, 0], ["Sc", "4b", 0.5, 0.5, 0.5], ["H", "24e", 0.2821, 0, 0]], "relaxed_in": "r²SCAN", "starting_structure": "a calculated one from the Open Quantum Materials Database"}, "values": {"refractive_index_at_long_wavelengths": 1.66, "electronic_permittivity": 2.75, "refractive_index_at_589_nm": 1.7, "abbe_number": 20, "onset_of_direct_absorption_at_1_per_μm_eV": 4.28, "onset_above_band_gap_eV": 0.0, "onset_of_direct_absorption_at_10_per_μm_eV": 4.42, "direct_absorption_at_589_nm_per_μm": 0, "efficiency_of_an_ideal_solar_cell_0.5_μm_thick_by_direct_absorption_percent": 0.0}, "ground_state": {"method": "r²SCAN", "program": "dft", "energy_above_hull_meV_per_atom": 22, "magnetic_order": "none"}, "notes_on_the_results": {"notes": ["Every transition is moved up by 0.84 eV, which makes the least direct gap 4.28 eV, as in HSE06. That is also its band gap.", "The transition across r²SCAN's least direct gap, at X, is allowed: its Kane energy 2|p|²/m is 1.70 eV, as a mean over polarisations. That is summed over the 2 transitions within about 0.03 eV of the lowest.", "Up to 11 eV, the mean ε₂, smoothed by 0.1 eV, has peaks of 3.1 at 5.1 eV, 3.6 at 6.7 eV, 5.9 at 7.2 eV and 2.6 at 8.9 eV.", "The onsets share the error of HSE06's gap. In our tests on crystals other than halides to which it gave 4 to 6 eV, HSE06 missed 14 measured band gaps by 0.4 eV on average, nearly always too narrow, and 28 edges of absorption by as much, either way."]}, "run_times": {"this_property": ["HSE06 single point with band energies (10 atoms, 3×3×3 k-mesh, bands at 3 k-points): 8 s on 16 vCPUs (Intel Xeon).", "r²SCAN single point with independent-particle optics (10 atoms, 5×5×5 k-mesh, 65 bands, k·p interpolation between the k-points): 15 s on 4 vCPUs (AMD EPYC).", "r²SCAN single point with independent-particle optics (10 atoms, 5×5×5 k-mesh, 1 k-point for the optics, 24 empty bands): 8 s on 4 vCPUs (AMD EPYC).", "Together these used 3.7 vCPU-minutes."]}}